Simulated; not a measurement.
{"material": "amorphous SiO₂/largely crystalline HfO₂ with an oxide layer of 50% Po and 50% Th", "family": "dipole layers between amorphous silica and largely crystalline hafnia", "design": {"dopant": "Th", "codopant": "Po", "share": 50}, "added_cations_1e14_per_cm2": {"Po": 3.63, "Th": 3.63}, "method": "Learned potentials made this structure. NEP89 quenched the two films, and PET-MAD relaxed them, and then, with every mass set to 25 u, melted the middle of the stack at 5000 K, held it at 3200 K for 4.5 ps, cooled it to 1400 K in 9 ps and then to 100 K, and relaxed it. r²SCAN at 500 eV (PAW, Γ point, dipole correction) then relaxed it for up to 12 steps, towards 0.12 eV/Å. Atoms tagged 0 stayed where the potentials put them, and those tagged 2 moved as one body. The undoped stacks' and crystalline oxides' values were calculated beforehand in the DFT code, with the same PAW files. A threshold shift is the vacuum step of a blank, which is the same stack with a layer of HfO₂, less this stack's.", "check_against_measurements": "This method missed its check: for six elements, differences between mean shifts were 0.32 V off, where 0.25 was allowed and predicting no change gives 0.44. That supports a large change's direction, and not its size. The other quantities are unchecked. No measured shift was compared for Po. No measured shift was compared for Th.", "limits": "There is no silicon channel, gate metal or fixed charge, and the layer was put at the interface by hand. The potentials have no explicit long-range electrostatics. PET-MAD's energies favour large dipoles more than r²SCAN's do, so it probably exaggerates differences between layers. The slab's free faces can set its gap. The melt's height is fixed by an assumed volume for each oxide, which the added thickness mostly repeats.", "note": "This is one small glass. Its step scatters from glass to glass by 0.6 to 1.2 V, depending on the layer, so only the mean of many is a prediction. A state's shares are as the DFT code divides it among the atoms, and another division would give other shares.", "zero_of_the_shifts": "The blank only adds HfO₂ to HfO₂, which should shift nothing, yet its vacuum step lies 0.26 ± 0.05 V from that of the stack with no layer, for an unknown cause. So the zero of these shifts is unsure by about that much, and those from the blank were mostly more negative than the measured ones.", "threshold_shift_of_all_cells_V": {"mean": -0.834, "standard_error": 0.07, "cells": 127, "mean_from_the_stack_with_no_layer": -0.569}, "r2SCAN": {"vacuum_step_hafnia_less_silica_eV": -0.407, "slab_gap_eV": 2.664, "highest_filled_state_shares": {"O": 0.95, "Si": 0.0, "Hf": 0.05, "Po": 0.0, "Th": 0.0}, "lowest_empty_state_shares": {"O": 0.5, "Si": 0.01, "Hf": 0.02, "Po": 0.41, "Th": 0.06}, "threshold_shift_V": -1.232, "largest_force_left_eV_per_angstrom": 0.581, "dopants": {"Po": {"effective_coordination_number": 3.79, "oxygen_bond_angstrom": 2.098, "share_of_its_oxygens_on_Si": 0.36, "share_of_its_oxygens_on_Hf": 0.29}, "Th": {"effective_coordination_number": 5.56, "oxygen_bond_angstrom": 2.32, "share_of_its_oxygens_on_Si": 0.48, "share_of_its_oxygens_on_Hf": 0.38}}, "Si_O_Si_bridges": 38, "oxygens_on_one_Si": 20, "O_O_bonds": 0}, "HSE06_on_that_structure": {"vacuum_step_hafnia_less_silica_eV": -0.467, "slab_gap_eV": 3.611}, "structure_from_the_learned_potentials": {"cell_angstrom": [10.5, 10.5, 30.0], "elements": "O O Si O Si O Si O O O O Si O Si O O Si O O O O O O Si O O O O Si O O O Si Si Si O O Si O O Si O Si O O Si Si O O Si O Si Si O Si Si O O O O O O O O O O O Si O O Si Si O O Hf Hf O O O Hf Hf O O O O Hf Hf O Hf O Hf Hf O O O O O O O Hf Hf O O O O O O O O O Hf Hf O O O Hf Hf O O Hf O Hf O O O O Hf O Hf Hf O Hf Hf O O O O O Hf O Hf O O O O O Po O O O Th O O O O O Po O O Th Th Po O Th O O O Po", "tags": "000011001110110101010000001100001000010110110011101011110100011001001010111221221112122122212111212211112111122112121222212221112221122212121221111111111111111111111111", "positions_angstrom": [[2.664, 7.051, 7.681], [5.564, 3.476, 8.152], [6.219, 0.589, 7.182], [2.446, 10.055, 9.092], [5.137, 4.093, 11.927], [6.884, 9.633, 10.038], [6.163, 3.412, 6.651], [1.375, 8.033, 5.648], [9.856, 7.573, 16.136], [7.65, 7.11, 10.545], [4.746, 8.261, 14.312], [8.824, 4.387, 7.47], [7.951, 5.812, 18.059], [7.938, 4.509, 16.985], [7.292, 1.156, 8.294], [1.403, 5.564, 11.002], [5.41, 6.345, 6.158], [4.056, 7.09, 10.036], [6.736, 7.254, 5.849], [0.023, 10.182, 10.219], [0.376, 8.959, 7.899], [8.032, 5.595, 8.149], [9.531, 3.603, 8.71], [0.558, 3.048, 8.732], [3.46, 4.846, 8.73], [6.916, 9.828, 6.447], [7.418, 8.326, 14.65], [5.797, 1.258, 10.785], [0.179, 8.973, 6.301], [4.008, 6.889, 5.464], [3.392, 2.081, 8.752], [5.607, 4.732, 5.834], [0.786, 4.108, 11.509], [7.649, 8.38, 6.64], [3.836, 6.4, 8.608], [9.908, 4.815, 6.329], [5.872, 1.86, 6.185], [6.156, 8.9, 13.839], [5.21, 6.528, 7.757], [1.418, 8.051, 10.344], [9.53, 0.155, 11.407], [7.77, 8.082, 8.25], [7.379, 8.603, 11.159], [9.932, 6.717, 9.429], [9.162, 8.438, 6.002], [3.307, 0.58, 8.13], [8.35, 6.849, 9.091], [9.647, 4.305, 11.488], [1.359, 3.691, 12.961], [0.934, 4.253, 6.223], [10.059, 7.084, 12.058], [4.21, 3.451, 9.016], [7.083, 0.764, 9.923], [4.742, 1.811, 18.669], [1.046, 9.319, 9.333], [3.974, 1.39, 17.28], [0.987, 2.714, 5.602], [4.393, 3.529, 10.62], [1.383, 4.032, 7.753], [1.86, 5.415, 5.59], [4.829, 0.07, 7.878], [1.067, 3.06, 10.275], [8.462, 1.169, 10.71], [2.594, 0.757, 6.675], [7.766, 3.491, 6.67], [7.177, 9.01, 19.339], [0.278, 0.039, 5.794], [2.464, 6.873, 6.061], [8.634, 9.346, 11.894], [0.528, 1.597, 7.983], [0.402, 6.822, 10.721], [1.073, 1.298, 6.454], [4.385, 5.357, 12.63], [9.394, 3.779, 16.832], [9.075, 5.247, 20.365], [2.42, 8.722, 24.115], [0.95, 8.725, 22.722], [5.202, 5.226, 18.961], [8.921, 8.733, 22.515], [2.422, 1.72, 24.115], [6.216, 6.995, 19.147], [4.92, 3.583, 20.906], [2.09, 9.536, 15.997], [1.275, 10.474, 24.536], [1.996, 9.245, 19.119], [2.421, 5.218, 24.113], [10.338, 3.472, 23.0], [2.439, 4.093, 19.239], [7.675, 5.224, 24.099], [3.719, 6.971, 24.485], [5.084, 6.973, 23.01], [5.724, 10.394, 19.047], [3.718, 10.471, 24.49], [7.815, 3.697, 20.108], [4.762, 10.218, 20.746], [3.584, 9.808, 12.143], [8.921, 1.723, 22.517], [2.356, 1.405, 17.709], [0.953, 5.221, 22.716], [5.082, 10.472, 23.012], [3.691, 5.117, 20.371], [4.883, 6.991, 20.878], [0.439, 1.024, 15.331], [6.18, 7.581, 17.142], [3.667, 8.726, 22.529], [4.174, 2.428, 16.098], [7.71, 6.799, 20.489], [7.167, 1.313, 19.538], [6.681, 4.365, 11.52], [6.197, 8.724, 22.716], [5.085, 3.472, 23.009], [0.901, 3.58, 18.127], [10.168, 3.51, 20.912], [6.199, 1.721, 22.723], [2.144, 7.18, 13.875], [10.34, 6.973, 22.998], [3.478, 8.57, 20.445], [8.972, 6.976, 24.468], [6.528, 10.47, 24.534], [7.674, 8.724, 24.101], [8.925, 5.225, 22.514], [0.924, 7.126, 18.92], [1.274, 3.473, 24.536], [8.97, 10.475, 24.478], [3.671, 1.719, 22.529], [4.626, 8.394, 18.826], [8.883, 8.636, 20.373], [10.21, 7.031, 20.856], [7.676, 1.722, 24.105], [10.336, 10.475, 23.002], [3.719, 3.468, 24.485], [4.755, 0.921, 12.479], [9.051, 1.867, 20.303], [6.199, 5.224, 22.715], [6.53, 3.476, 24.53], [1.277, 6.97, 24.531], [2.388, 6.828, 20.298], [8.969, 3.474, 24.47], [7.904, 7.2, 16.243], [3.671, 5.219, 22.529], [6.068, 3.238, 19.238], [0.953, 1.724, 22.72], [6.53, 6.974, 24.529], [6.04, 0.0, 13.638], [10.375, 0.761, 12.656], [9.7, 10.485, 20.803], [0.99, 10.362, 17.62], [2.11, 6.936, 17.397], [10.118, 5.503, 14.233], [2.964, 1.44, 13.703], [3.68, 7.554, 12.128], [4.956, 2.922, 13.065], [6.793, 3.485, 17.382], [4.649, 10.402, 17.182], [10.371, 1.919, 18.734], [1.506, 3.741, 16.186], [8.21, 5.078, 12.716], [7.638, 5.371, 15.596], [6.223, 8.265, 12.277], [3.872, 7.792, 16.459], [10.264, 3.176, 14.746], [1.561, 0.039, 13.941], [8.322, 3.353, 13.722], [3.435, 3.989, 14.73], [9.956, 8.498, 18.697], [0.007, 5.292, 18.843], [4.105, 5.688, 15.71], [0.131, 7.436, 14.158]]}, "structure_after_r2SCAN": {"cell_angstrom": [10.5, 10.5, 30.0], "elements": "O O Si O Si O Si O O O O Si O Si O O Si O O O O O O Si O O O O Si O O O Si Si Si O O Si O O Si O Si O O Si Si O O Si O Si Si O Si Si O O O O O O O O O O O Si O O Si Si O O Hf Hf O O O Hf Hf O O O O Hf Hf O Hf O Hf Hf O O O O O O O Hf Hf O O O O O O O O O Hf Hf O O O Hf Hf O O Hf O Hf O O O O Hf O Hf Hf O Hf Hf O O O O O Hf O Hf O O O O O Po O O O Th O O O O O Po O O Th Th Po O Th O O O Po", "tags": "000011001110110101010000001100001000010110110011101011110100011001001010111221221112122122212111212211112111122112121222212221112221122212121221111111111111111111111111", "positions_angstrom": [[2.664, 7.051, 7.681], [5.564, 3.476, 8.152], [6.219, 0.589, 7.182], [2.446, 10.055, 9.092], [5.201, 4.058, 11.889], [6.936, 9.637, 10.038], [6.163, 3.412, 6.651], [1.375, 8.033, 5.648], [10.036, 7.171, 16.119], [7.723, 7.131, 10.536], [4.892, 8.23, 14.218], [8.824, 4.387, 7.47], [7.872, 5.584, 17.845], [7.828, 4.406, 16.612], [7.292, 1.156, 8.294], [1.389, 5.552, 10.937], [5.41, 6.345, 6.158], [4.079, 7.102, 10.016], [6.736, 7.254, 5.849], [0.046, 10.251, 10.194], [0.376, 8.959, 7.899], [8.032, 5.595, 8.149], [9.531, 3.603, 8.71], [0.558, 3.048, 8.732], [3.46, 4.846, 8.73], [6.916, 9.828, 6.447], [7.575, 8.407, 14.722], [5.772, 1.228, 10.777], [0.179, 8.973, 6.301], [4.008, 6.889, 5.464], [3.392, 2.081, 8.752], [5.607, 4.732, 5.834], [0.847, 4.089, 11.472], [7.649, 8.38, 6.64], [3.836, 6.4, 8.608], [9.908, 4.815, 6.329], [5.872, 1.86, 6.185], [6.312, 8.914, 13.848], [5.21, 6.528, 7.757], [1.407, 8.073, 10.324], [9.531, 0.266, 11.345], [7.77, 8.082, 8.25], [7.487, 8.628, 11.15], [9.959, 6.695, 9.388], [9.162, 8.438, 6.002], [3.307, 0.58, 8.13], [8.377, 6.852, 9.072], [9.721, 4.134, 11.688], [1.539, 3.658, 12.86], [0.934, 4.253, 6.223], [10.098, 7.087, 12.044], [4.21, 3.451, 9.016], [7.065, 0.77, 9.912], [4.457, 1.676, 18.392], [1.041, 9.339, 9.328], [3.706, 1.265, 17.001], [0.987, 2.714, 5.602], [4.417, 3.519, 10.603], [1.383, 4.032, 7.753], [1.86, 5.415, 5.59], [4.829, 0.07, 7.878], [1.096, 3.031, 10.249], [8.438, 1.239, 10.656], [2.594, 0.757, 6.675], [7.766, 3.491, 6.67], [6.786, 8.876, 19.184], [0.278, 0.039, 5.794], [2.464, 6.873, 6.061], [8.723, 9.415, 11.863], [0.528, 1.597, 7.983], [0.41, 6.834, 10.695], [1.073, 1.298, 6.454], [4.477, 5.356, 12.561], [9.244, 3.602, 16.465], [8.806, 5.08, 19.893], [2.091, 8.543, 23.686], [0.62, 8.546, 22.293], [4.924, 5.096, 18.569], [8.591, 8.554, 22.085], [2.092, 1.542, 23.686], [5.882, 6.868, 18.893], [4.656, 3.448, 20.474], [1.916, 9.372, 15.604], [0.945, 10.295, 24.107], [1.538, 9.08, 18.77], [2.092, 5.04, 23.684], [10.008, 3.293, 22.57], [2.223, 3.815, 18.837], [7.345, 5.045, 23.67], [3.39, 6.792, 24.056], [4.754, 6.794, 22.58], [5.396, 10.266, 18.731], [3.388, 10.293, 24.061], [7.526, 3.512, 19.726], [4.37, 10.063, 20.369], [3.647, 9.76, 12.133], [8.591, 1.544, 22.088], [2.083, 1.211, 17.371], [0.623, 5.042, 22.287], [4.752, 10.294, 22.583], [3.377, 4.955, 19.95], [4.51, 6.838, 20.484], [0.306, 0.85, 15.143], [6.114, 7.512, 16.962], [3.337, 8.548, 22.1], [3.987, 2.38, 15.923], [7.406, 6.614, 20.162], [6.907, 1.154, 19.084], [6.739, 4.348, 11.5], [5.867, 8.545, 22.287], [4.756, 3.293, 22.58], [0.665, 3.384, 17.76], [9.88, 3.312, 20.434], [5.869, 1.542, 22.294], [2.295, 6.938, 13.868], [10.01, 6.794, 22.569], [3.065, 8.4, 20.047], [8.642, 6.797, 24.038], [6.199, 10.292, 24.105], [7.344, 8.545, 23.672], [8.595, 5.046, 22.085], [0.569, 7.006, 18.336], [0.944, 3.294, 24.107], [8.64, 10.297, 24.048], [3.341, 1.541, 22.1], [4.283, 8.28, 18.467], [8.558, 8.46, 20.003], [9.914, 6.877, 20.382], [7.346, 1.543, 23.676], [10.006, 10.297, 22.573], [3.389, 3.289, 24.056], [4.768, 0.882, 12.51], [8.737, 1.672, 19.913], [5.869, 5.045, 22.286], [6.2, 3.297, 24.101], [0.947, 6.791, 24.101], [2.049, 6.645, 19.75], [8.64, 3.295, 24.041], [7.988, 7.228, 16.322], [3.341, 5.04, 22.1], [5.801, 3.135, 18.798], [0.623, 1.545, 22.291], [6.201, 6.796, 24.1], [6.127, 0.007, 13.626], [10.329, 0.988, 12.549], [9.437, 10.298, 20.381], [0.628, 10.302, 17.277], [1.965, 6.751, 16.999], [10.189, 5.323, 14.086], [2.919, 1.32, 13.663], [3.819, 7.519, 12.128], [4.93, 2.9, 13.02], [6.61, 3.44, 16.957], [4.396, 10.293, 16.834], [10.13, 1.606, 18.29], [1.357, 3.576, 15.872], [8.189, 5.058, 12.765], [7.635, 5.516, 15.359], [6.392, 8.259, 12.305], [3.743, 7.7, 16.18], [10.218, 2.962, 14.351], [1.525, -0.082, 13.761], [8.119, 3.346, 13.732], [3.365, 4.012, 14.589], [9.402, 8.308, 18.177], [-0.16, 5.108, 18.448], [4.211, 5.637, 15.572], [0.282, 7.216, 14.169]]}, "run_times": ["melt and quench of 2 cells with the learned potential PET-MAD, 64 runs (168 atoms): 4,283 to 6,099 s each on 4 vCPUs (AMD EPYC).", "r²SCAN relaxation, 128 runs (168 atoms): 510 to 3,477 s each on 16 vCPUs (AMD EPYC, Intel Xeon).", "HSE06 single point, 4 runs (168 atoms): 760 to 1,526 s each on 16 vCPUs (AMD EPYC, Intel Xeon)."]}